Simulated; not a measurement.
{"formula": "LaRu4P12", "space_group": "Im-3", "property": "shifts of the vibrations at Γ with pressure", "method": {"name": "harmonic modes at Γ, from force constants by perturbation theory in r²SCAN, in cells with 2% less and more volume, with the shape and atoms relaxed", "program": "The DFT code, with our own scripts for the modes and their slopes", "known_error": "In our only test on a metal, Sb, the slope was nearly twice the measured one, while in 14 insulators without moments, half of 62 measured slopes, all under 10 cm⁻¹ per GPa, were met within 0.4."}, "notes": ["A Grüneisen parameter is −d ln ν/d ln V, and a slope is that times the frequency over the bulk modulus, both at zero pressure and 0 K.", "In our tests, two codes' Grüneisen parameters differed by up to 0.15 for lines above 170 cm⁻¹, and mostly by up to 0.4 for those from 90 to 150, and none under 90 was compared. For a line near 90 cm⁻¹ that pressure softens fast, they were −5.9 and −4.4.", "In our tests on 20 non-magnetic metals in r²SCAN, 1.5 times the k-points along each axis changed the highest line's Grüneisen parameter by 3% or less in 18, and by 10 and 14% in the other two.", "The k-points can move a metal's low modes far: in our tests a denser mesh raised one by half in one metal, and made a large imaginary one real in another."], "caution": "Some of these results are doubtful; see the notes after them.", "structure": {"cell": {"a": 8.085}, "sites": [["La", "2a", 0, 0, 0], ["Ru", "8c", 0.25, 0.25, 0.25], ["P", "24g", 0, 0.1439, 0.3583]], "relaxed_in": "r²SCAN", "starting_structure": "a calculated one from the Materials Project"}, "values": {"highest_mode_slope_cm-1_per_GPa": 4.9, "highest_mode_gruneisen_parameter": 1.98, "least_gruneisen_parameter_of_modes_from_50_cm-1": 0.36, "modes": [{"frequency_cm-1": 93, "symmetry": "Tu", "allowed_in": "infrared", "gruneisen_parameter": 2.8, "slope_cm-1_per_GPa": 1.5, "kinetic_energy_and_motion": "La 83%"}, {"frequency_cm-1": 170, "symmetry": "Au", "allowed_in": "neither Raman nor infrared", "gruneisen_parameter": 0.96, "slope_cm-1_per_GPa": 0.9, "kinetic_energy_and_motion": "Ru 92%"}, {"frequency_cm-1": 190, "symmetry": "Tu", "allowed_in": "infrared", "gruneisen_parameter": 0.6, "slope_cm-1_per_GPa": 0.7, "kinetic_energy_and_motion": "P 57%, Ru 43%"}, {"frequency_cm-1": 207, "symmetry": "Eu", "allowed_in": "neither Raman nor infrared", "gruneisen_parameter": 1.3, "slope_cm-1_per_GPa": 1.6, "kinetic_energy_and_motion": "Ru 93%"}, {"frequency_cm-1": 213, "symmetry": "Tu", "allowed_in": "infrared", "gruneisen_parameter": 0.95, "slope_cm-1_per_GPa": 1.2, "kinetic_energy_and_motion": "Ru 74%, P 26%"}, {"frequency_cm-1": 242, "symmetry": "Tu", "allowed_in": "infrared", "gruneisen_parameter": 1.99, "slope_cm-1_per_GPa": 2.8, "kinetic_energy_and_motion": "Ru 54%, P 46%"}, {"frequency_cm-1": 252, "symmetry": "Tg", "allowed_in": "Raman", "gruneisen_parameter": 0.36, "slope_cm-1_per_GPa": 0.5, "kinetic_energy_and_motion": "P 100%"}, {"frequency_cm-1": 276, "symmetry": "Tu", "allowed_in": "infrared", "gruneisen_parameter": 1.77, "slope_cm-1_per_GPa": 2.8, "kinetic_energy_and_motion": "P 59%, Ru 41%; stretches Ru–P"}, {"frequency_cm-1": 305, "symmetry": "Tg", "allowed_in": "Raman", "gruneisen_parameter": 1.01, "slope_cm-1_per_GPa": 1.8, "kinetic_energy_and_motion": "P 100%"}, {"frequency_cm-1": 326, "symmetry": "Tu", "allowed_in": "infrared", "gruneisen_parameter": 2.54, "slope_cm-1_per_GPa": 4.8, "kinetic_energy_and_motion": "P 71%, Ru 29%; stretches Ru–P"}, {"frequency_cm-1": 343, "symmetry": "Tg", "allowed_in": "Raman", "gruneisen_parameter": 1.59, "slope_cm-1_per_GPa": 3.2, "kinetic_energy_and_motion": "P 100%; stretches Ru–P"}, {"frequency_cm-1": 351, "symmetry": "Au", "allowed_in": "neither Raman nor infrared", "gruneisen_parameter": 1.49, "slope_cm-1_per_GPa": 3.0, "kinetic_energy_and_motion": "P 92%; stretches Ru–P"}, {"frequency_cm-1": 354, "symmetry": "Eg", "allowed_in": "Raman", "gruneisen_parameter": 1.88, "slope_cm-1_per_GPa": 3.9, "kinetic_energy_and_motion": "P 100%; stretches P–P"}, {"frequency_cm-1": 364, "symmetry": "Eu", "allowed_in": "neither Raman nor infrared", "gruneisen_parameter": 1.46, "slope_cm-1_per_GPa": 3.1, "kinetic_energy_and_motion": "P 93%; stretches Ru–P"}, {"frequency_cm-1": 366, "symmetry": "Ag", "allowed_in": "Raman", "gruneisen_parameter": 1.71, "slope_cm-1_per_GPa": 3.6, "kinetic_energy_and_motion": "P 100%; stretches P–P"}, {"frequency_cm-1": 389, "symmetry": "Tu", "allowed_in": "infrared", "gruneisen_parameter": 1.33, "slope_cm-1_per_GPa": 3.0, "kinetic_energy_and_motion": "P 95%; stretches P–P"}, {"frequency_cm-1": 406, "symmetry": "Tg", "allowed_in": "Raman", "gruneisen_parameter": 1.37, "slope_cm-1_per_GPa": 3.2, "kinetic_energy_and_motion": "P 100%; stretches Ru–P"}, {"frequency_cm-1": 418, "symmetry": "Eg", "allowed_in": "Raman", "gruneisen_parameter": 2.05, "slope_cm-1_per_GPa": 5.0, "kinetic_energy_and_motion": "P 100%; stretches P–P"}, {"frequency_cm-1": 419, "symmetry": "Tu", "allowed_in": "infrared", "gruneisen_parameter": 1.72, "slope_cm-1_per_GPa": 4.2, "kinetic_energy_and_motion": "P 97%; stretches P–P"}, {"frequency_cm-1": 431, "symmetry": "Ag", "allowed_in": "Raman", "gruneisen_parameter": 1.98, "slope_cm-1_per_GPa": 4.9, "kinetic_energy_and_motion": "P 100%; stretches P–P"}], "bulk_modulus_GPa": 173}, "measured": ["Measured: bulk modulus 170 GPa (synchrotron powder XRD in diamond anvil cell to 10 GPa).", "Measured: bulk modulus 172 GPa (powder, high-pressure synchrotron XRD).", "Measured: bulk modulus 172 GPa (filled skutterudite)."], "ground_state": {"method": "r²SCAN", "program": "dft", "energy_above_hull_meV_per_atom": 0, "magnetic_order": "none"}, "notes_on_the_results": {"notes": ["If it's really a metal, free electrons largely hide the infrared lines.", "A separate calculation of its harmonic spectrum, by frozen waves, found no imaginary mode at its own wavevectors."]}, "run_times": {"this_property": ["r²SCAN relaxation in a fixed cell (17 atoms, 7×7×7 k-mesh, 2 steps): 5 s on 16 vCPUs (AMD EPYC).", "r²SCAN relaxation in a fixed cell, 2 runs (17 atoms, 7×7×7 k-mesh): 8 s (2 steps) and 10 s (3 steps) on 16 vCPUs (AMD EPYC).", "r²SCAN DFPT Γ-point phonons with their ground state, 3 runs (17 atoms, 7×7×7 k-mesh): 12 to 14 min each on 16 vCPUs (AMD EPYC), summing to 39 min.", "Together these used 10 vCPU-hours."]}}